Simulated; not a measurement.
{"material": "amorphous Tm₂O₃ on Ge", "family": "amorphous insulators on silicon, germanium and other cubic channels", "design": {"channel": "Ge", "host": "Tm", "guest": null, "share": 0.4, "nitrogen": 0}, "what": "one periodic stack of amorphous Tm₂O₃ and Ge(001), with two interfaces", "formula": "Tm48Ge88O88", "method": "A stack is periodic, with two abrupt interfaces on Ge(001), and has no native oxide, interlayer, hydrogen or fixed charge. The insulator has just enough extra anions to take the electrons of the faces' cut bonds. The insulator was melted and quenched between the faces by the learned potential PET-MAD, with every mass set to 25 u, under restraints that keep the channel whole, its back bonds free of anions, the anions apart and the film unpolarised. Then r²SCAN relaxed it for up to about eight steps at one k-point, with the channel's inner planes held, and lined up the two sides by the potentials at their atoms. The insulator's edges are medians over 6 cells of the glass alone, which PET-MAD quenched and r²SCAN relaxed. They are from PBE0 with 1/ε∞ of exact exchange, in one snapshot of PET-MAD's zero-point and 300 K vibrations. The channel's edges are HSE06's at r²SCAN's lattice, with the valence edge raised as spin–orbit coupling raises r²SCAN's. The code is our DFT code, but for the channel's lattice and spin–orbit shift and the glass's ε∞, which are VASP's.", "check_against_measurements": {"summary": "This method failed its check, against internal photoemission from one group on 12 channels and photoemission from seven groups on silicon. Between channels, a change in the insulator's conduction edge over the channel's valence edge was 0.68 eV off (root mean square), where 0.5 was allowed and predicting no change gives 0.70. A change of insulator was 0.69 eV off for electrons, against 0.64, and 0.87 for holes, against 0.92. Without silica, both were about twice as far off as predicting no change. Against internal photoemission, the conduction edges of insulators other than silica lay 0.5 eV too low on silicon, on average, and 0.5 eV too high on germanium. Barriers for holes were 0.7 eV too high on average, and Al₂O₃'s and HfO₂'s on silicon 0.9 to 2.3 eV too high. Nine of the alloy channels weren't compared, SiGe among them. The channel's gap, which the barrier for electrons subtracts, is unchecked, as are the density, the permittivity and the bonds.", "properties": {}}, "known_limit": "Where our DFT code holds a lanthanide's 4f shell in the core, it uses pslibrary's PAW files with an added f projector. That projector was set by agreement with VASP, so a repeat in VASP isn't wholly independent.", "caveats": ["The potential feels no long-range field, and it sets where the ions near the interface end up, and so the interface's dipole. Melting eight pairs again in r²SCAN moved their mean barriers by up to 0.7 eV, and the standard errors leave that out.", "A stack has a gap if r²SCAN gives it over 0.3 eV at its one k-point. The others are averaged in, and the mean is unsound if they are the majority.", "The learned potential treated Tm as Lu. DFT has Tm with its 4f shell in the core, so the edges leave out any 4f levels.", "By our own rule, a cell is partly crystallised if its cations' strongest Bragg peak is over half a perfect crystal's. Glassy ones have 0.15 to 0.4 of it, and some lie between.", "The hybrid's gaps of these glasses can miss those of real films by about 2 eV either way. Silica's is 9.9 eV against a measured 8.9 (Afanas'ev and Stesmans, 2000)."], "this_stack": {"electron_barrier_ev": 2.431, "hole_barrier_ev": 2.607, "r2scan_gap_at_one_k_point_ev": 0.802}, "mean_of_all_stacks": {"electron_barrier_ev": 2.851, "hole_barrier_ev": 2.188, "percent_with_a_gap": 70.0}, "partly_crystallised": false, "strongest_bragg_peak_of_the_cations": 0.219, "mean_atom_of_the_channel_faces": {"bonds_to_insulator_anions": 2.062, "bonds_to_insulator_cations": 0.0, "bonds_along_the_face": 0.0, "share_with_under_four_bonds": 0.0}, "largest_force_left_ev_angstrom": 0.223, "quench_ps": 14.7, "structure_from_learned_potential": {"lattice_angstrom": [[11.361, 0.0, 0.0], [0.0, 11.361, 0.0], [0.0, 0.0, 30.458]], "sites_fractional": [["Ge", 0.0029, 0.0094, 0.4652], ["Ge", 0.2168, 0.235, 0.4783], ["Ge", 0.9625, 0.4741, 0.4702], ["Ge", 0.2594, 0.7537, 0.4653], ["Ge", 0.4727, 0.9626, 0.4729], ["Ge", 0.7551, 0.2676, 0.4571], ["Ge", 0.5029, 0.503, 0.4479], ["Ge", 0.7089, 0.7081, 0.4783], ["Ge", 0.117, 0.3721, 0.425], ["Ge", 0.3685, 0.1226, 0.4292], ["Ge", 0.1234, 0.8749, 0.4212], ["Ge", 0.3673, 0.632, 0.4128], ["Ge", 0.6296, 0.3752, 0.4081], ["Ge", 0.8759, 0.1259, 0.4176], ["Ge", 0.6215, 0.8641, 0.4256], ["Ge", 0.863, 0.626, 0.4253], ["Ge", 0.0012, 0.2505, 0.3731], ["Ge", 0.2503, 0.0016, 0.3758], ["Ge", 0.9959, 0.7477, 0.3765], ["Ge", 0.242, 0.4947, 0.3742], ["Ge", 0.4919, 0.2407, 0.3745], ["Ge", 0.746, 0.9946, 0.376], ["Ge", 0.5021, 0.7536, 0.3719], ["Ge", 0.7564, 0.5074, 0.3705], ["Ge", 0.125, 0.125, 0.3264], ["Ge", 0.375, 0.375, 0.3264], ["Ge", 0.125, 0.625, 0.3264], ["Ge", 0.375, 0.875, 0.3264], ["Ge", 0.625, 0.125, 0.3264], ["Ge", 0.875, 0.375, 0.3264], ["Ge", 0.625, 0.625, 0.3264], ["Ge", 0.875, 0.875, 0.3264], ["Ge", 0.0, 0.0, 0.2798], ["Ge", 0.25, 0.25, 0.2798], ["Ge", 0.0, 0.5, 0.2798], ["Ge", 0.25, 0.75, 0.2798], ["Ge", 0.5, 0.0, 0.2798], ["Ge", 0.75, 0.25, 0.2798], ["Ge", 0.5, 0.5, 0.2798], ["Ge", 0.75, 0.75, 0.2798], ["Ge", 0.125, 0.375, 0.2331], ["Ge", 0.375, 0.125, 0.2331], ["Ge", 0.125, 0.875, 0.2331], ["Ge", 0.375, 0.625, 0.2331], ["Ge", 0.625, 0.375, 0.2331], ["Ge", 0.875, 0.125, 0.2331], ["Ge", 0.625, 0.875, 0.2331], ["Ge", 0.875, 0.625, 0.2331], ["Ge", 0.0, 0.25, 0.1865], ["Ge", 0.25, 0.0, 0.1865], ["Ge", 0.0, 0.75, 0.1865], ["Ge", 0.25, 0.5, 0.1865], ["Ge", 0.5, 0.25, 0.1865], ["Ge", 0.75, 0.0, 0.1865], ["Ge", 0.5, 0.75, 0.1865], ["Ge", 0.75, 0.5, 0.1865], ["Ge", 0.125, 0.125, 0.1399], ["Ge", 0.375, 0.375, 0.1399], ["Ge", 0.125, 0.625, 0.1399], ["Ge", 0.375, 0.875, 0.1399], ["Ge", 0.625, 0.125, 0.1399], ["Ge", 0.875, 0.375, 0.1399], ["Ge", 0.625, 0.625, 0.1399], ["Ge", 0.875, 0.875, 0.1399], ["Ge", 0.0023, 0.0022, 0.0925], ["Ge", 0.2443, 0.2507, 0.0911], ["Ge", 0.0076, 0.4956, 0.0929], ["Ge", 0.252, 0.7472, 0.0916], ["Ge", 0.5029, 0.9994, 0.0918], ["Ge", 0.7564, 0.2414, 0.0911], ["Ge", 0.5106, 0.4956, 0.092], ["Ge", 0.7442, 0.7522, 0.0941], ["Ge", 0.1323, 0.3818, 0.0394], ["Ge", 0.3731, 0.1256, 0.047], ["Ge", 0.1275, 0.8754, 0.0451], ["Ge", 0.388, 0.6257, 0.0468], ["Ge", 0.6356, 0.3706, 0.043], ["Ge", 0.908, 0.1453, 0.0431], ["Ge", 0.633, 0.88, 0.0431], ["Ge", 0.8739, 0.6229, 0.054], ["Ge", 0.0165, 0.3224, 0.9725], ["Ge", 0.2739, 0.9816, 0.9982], ["Ge", 0.9812, 0.7538, 0.0069], ["Ge", 0.298, 0.4826, 0.9969], ["Ge", 0.4873, 0.2576, 0.9999], ["Ge", 0.794, 0.9889, 0.0038], ["Ge", 0.4873, 0.7707, 0.9973], ["Ge", 0.777, 0.4964, 0.0006], ["O", 0.6681, 0.8431, 0.8003], ["Tm", 0.4948, 0.4899, 0.5439], ["O", 0.6539, 0.4463, 0.5787], ["Tm", 0.4771, 0.4701, 0.8061], ["O", 0.747, 0.6732, 0.8764], ["O", 0.9893, 0.5171, 0.525], ["O", 0.0577, 0.3009, 0.7086], ["Tm", 0.6756, 0.6361, 0.5999], ["Tm", 0.8569, 0.8775, 0.565], ["Tm", 0.4128, 0.6263, 0.8972], ["O", 0.7737, 0.2349, 0.5819], ["Tm", 0.7699, 0.4948, 0.8989], ["O", 0.2604, 0.9845, 0.6764], ["Tm", 0.0051, 0.122, 0.8151], ["O", 0.3093, 0.2473, 0.7431], ["Tm", 0.6974, 0.4644, 0.7084], ["Tm", 0.5192, 0.211, 0.7384], ["Tm", 0.1183, 0.592, 0.9186], ["Tm", 0.1993, 0.8872, 0.8882], ["O", 0.5998, 0.5896, 0.486], ["O", 0.8469, 0.3414, 0.8708], ["Tm", 0.1693, 0.1512, 0.6995], ["O", 0.152, 0.0628, 0.7689], ["O", 0.0024, 0.2966, 0.6023], ["Tm", 0.13, 0.1266, 0.5668], ["Tm", 0.3109, 0.1508, 0.8055], ["Tm", 0.8799, 0.1294, 0.6287], ["O", 0.9938, 0.0182, 0.5908], ["O", 0.4096, 0.4589, 0.8716], ["O", 0.1133, 0.3839, 0.9311], ["Tm", 0.9785, 0.6335, 0.7508], ["O", 0.3929, 0.4169, 0.5923], ["O", 0.0203, 0.0407, 0.6805], ["O", 0.2241, 0.1927, 0.6282], ["Tm", 0.7148, 0.0088, 0.8438], ["O", 0.3497, 0.1813, 0.8804], ["O", 0.3513, 0.9476, 0.8572], ["O", 0.2708, 0.4379, 0.6689], ["O", 0.8292, 0.8779, 0.8764], ["O", 0.4892, 0.6764, 0.8339], ["O", 0.1117, 0.5259, 0.6116], ["Tm", 0.4963, 0.6866, 0.7226], ["Tm", 0.4045, 0.9448, 0.717], ["Tm", 0.992, 0.4113, 0.8304], ["O", 0.0507, 0.6446, 0.9771], ["O", 0.6914, 0.1007, 0.7787], ["Tm", 0.8293, 0.1913, 0.7314], ["Tm", 0.0872, 0.6513, 0.5622], ["O", 0.9852, 0.7758, 0.5982], ["Tm", 0.1984, 0.6377, 0.6605], ["O", 0.2469, 0.6949, 0.8708], ["O", 0.2904, 0.5718, 0.9495], ["O", 0.87, 0.3881, 0.9678], ["O", 0.6373, 0.1732, 0.8713], ["O", 0.8758, 0.7967, 0.7252], ["Tm", 0.6428, 0.1079, 0.5492], ["O", 0.7656, 0.0351, 0.9486], ["O", 0.1236, 0.2654, 0.8383], ["O", 0.6525, 0.4631, 0.8391], ["O", 0.2191, 0.2779, 0.5344], ["O", 0.4928, 0.6566, 0.5754], ["Tm", 0.2404, 0.6693, 0.7987], ["Tm", 0.6357, 0.9425, 0.647], ["Tm", 0.683, 0.6463, 0.8119], ["O", 0.7503, 0.7925, 0.629], ["Tm", 0.2069, 0.4183, 0.7356], ["O", 0.4708, 0.9095, 0.6173], ["O", 0.6082, 0.5904, 0.6653], ["O", 0.6577, 0.1978, 0.4913], ["O", 0.2511, 0.9881, 0.5792], ["O", 0.396, 0.8921, 0.975], ["O", 0.4954, 0.085, 0.6837], ["O", 0.9695, 0.5558, 0.8797], ["O", 0.541, 0.3562, 0.6822], ["O", 0.0709, 0.7706, 0.7919], ["Tm", 0.1676, 0.2042, 0.902], ["O", 0.7625, 0.0534, 0.685], ["O", 0.9025, 0.2739, 0.79], ["Tm", 0.4413, 0.4958, 0.6515], ["O", 0.5274, 0.1758, 0.5955], ["O", 0.5245, 0.9759, 0.5264], ["O", 0.8082, 0.3068, 0.6699], ["O", 0.513, 0.1713, 0.9525], ["O", 0.8573, 0.5461, 0.6133], ["Tm", 0.7143, 0.2861, 0.8184], ["O", 0.5789, 0.855, 0.7094], ["Tm", 0.9425, 0.9825, 0.9138], ["O", 0.9043, 0.0161, 0.7689], ["Tm", 0.7036, 0.7965, 0.923], ["O", 0.6541, 0.3653, 0.9276], ["O", 0.0414, 0.8014, 0.9034], ["O", 0.487, 0.2831, 0.8065], ["Tm", 0.3814, 0.0774, 0.6233], ["O", 0.8623, 0.5517, 0.7021], ["O", 0.7483, 0.7324, 0.5339], ["Tm", 0.9737, 0.4241, 0.6639], ["O", 0.6868, 0.3113, 0.7491], ["O", 0.851, 0.3654, 0.4903], ["O", 0.9198, 0.933, 0.5034], ["O", 0.088, 0.5443, 0.7044], ["O", 0.8805, 0.8592, 0.977], ["O", 0.863, 0.5955, 0.802], ["Tm", 0.6377, 0.3002, 0.6243], ["O", 0.3753, 0.6618, 0.6744], ["Tm", 0.4441, 0.0298, 0.912], ["Tm", 0.8963, 0.7095, 0.6587], ["Tm", 0.0384, 0.915, 0.7365], ["O", 0.9931, 0.1849, 0.9435], ["O", 0.3697, 0.7941, 0.7636], ["O", 0.5818, 0.9183, 0.8849], ["Tm", 0.7792, 0.2213, 0.9192], ["O", 0.7486, 0.6014, 0.9597], ["O", 0.0801, 0.7801, 0.6834], ["O", 0.0955, 0.0365, 0.8725], ["O", 0.3914, 0.3663, 0.9742], ["O", 0.3433, 0.5388, 0.7633], ["Tm", 0.7439, 0.9266, 0.7429], ["O", 0.4208, 0.4229, 0.486], ["O", 0.3669, 0.8496, 0.4913], ["Tm", 0.5006, 0.3046, 0.8931], ["O", 0.4386, 0.0387, 0.7754], ["O", 0.111, 0.5215, 0.7915], ["O", 0.2224, 0.7519, 0.6031], ["Tm", 0.4789, 0.8648, 0.8176], ["O", 0.53, 0.7191, 0.9444], ["O", 0.6, 0.5616, 0.7571], ["O", 0.2417, 0.024, 0.9423], ["O", 0.1039, 0.1138, 0.4934], ["O", 0.7477, 0.0076, 0.5934], ["Tm", 0.9317, 0.727, 0.8517], ["Tm", 0.864, 0.4, 0.5663], ["Tm", 0.2168, 0.3686, 0.6034], ["O", 0.2148, 0.6866, 0.5137], ["Tm", 0.1229, 0.9071, 0.6299], ["Tm", 0.3767, 0.8153, 0.569], ["O", 0.866, 0.1038, 0.8667]]}, "structure_after_r2scan": {"lattice_angstrom": [[11.361, 0.0, 0.0], [0.0, 11.361, 0.0], [0.0, 0.0, 30.458]], "sites_fractional": [["Ge", 0.0061, 0.0152, 0.4643], ["Ge", 0.2171, 0.2397, 0.477], ["Ge", 0.9589, 0.4746, 0.4675], ["Ge", 0.2574, 0.754, 0.4617], ["Ge", 0.4683, 0.9667, 0.4703], ["Ge", 0.7562, 0.263, 0.4555], ["Ge", 0.5035, 0.5064, 0.4492], ["Ge", 0.7079, 0.7155, 0.477], ["Ge", 0.1171, 0.3747, 0.4246], ["Ge", 0.366, 0.1264, 0.429], ["Ge", 0.1214, 0.8772, 0.4201], ["Ge", 0.3692, 0.6311, 0.4119], ["Ge", 0.6278, 0.3757, 0.4099], ["Ge", 0.8784, 0.1265, 0.4161], ["Ge", 0.6198, 0.8688, 0.4255], ["Ge", 0.8595, 0.6268, 0.4246], ["Ge", 0.0029, 0.2518, 0.3721], ["Ge", 0.2502, 0.0028, 0.3748], ["Ge", 0.9947, 0.7476, 0.3754], ["Ge", 0.2429, 0.4953, 0.373], ["Ge", 0.4922, 0.2422, 0.374], ["Ge", 0.7466, 0.9954, 0.3749], ["Ge", 0.5034, 0.7546, 0.3713], ["Ge", 0.7539, 0.5059, 0.3701], ["Ge", 0.125, 0.125, 0.3264], ["Ge", 0.375, 0.375, 0.3264], ["Ge", 0.125, 0.625, 0.3264], ["Ge", 0.375, 0.875, 0.3264], ["Ge", 0.625, 0.125, 0.3264], ["Ge", 0.875, 0.375, 0.3264], ["Ge", 0.625, 0.625, 0.3264], ["Ge", 0.875, 0.875, 0.3264], ["Ge", 0.0, 0.0, 0.2798], ["Ge", 0.25, 0.25, 0.2798], ["Ge", 0.0, 0.5, 0.2798], ["Ge", 0.25, 0.75, 0.2798], ["Ge", 0.5, 0.0, 0.2798], ["Ge", 0.75, 0.25, 0.2798], ["Ge", 0.5, 0.5, 0.2798], ["Ge", 0.75, 0.75, 0.2798], ["Ge", 0.125, 0.375, 0.2331], ["Ge", 0.375, 0.125, 0.2331], ["Ge", 0.125, 0.875, 0.2331], ["Ge", 0.375, 0.625, 0.2331], ["Ge", 0.625, 0.375, 0.2331], ["Ge", 0.875, 0.125, 0.2331], ["Ge", 0.625, 0.875, 0.2331], ["Ge", 0.875, 0.625, 0.2331], ["Ge", 0.0, 0.25, 0.1865], ["Ge", 0.25, 0.0, 0.1865], ["Ge", 0.0, 0.75, 0.1865], ["Ge", 0.25, 0.5, 0.1865], ["Ge", 0.5, 0.25, 0.1865], ["Ge", 0.75, 0.0, 0.1865], ["Ge", 0.5, 0.75, 0.1865], ["Ge", 0.75, 0.5, 0.1865], ["Ge", 0.125, 0.125, 0.1399], ["Ge", 0.375, 0.375, 0.1399], ["Ge", 0.125, 0.625, 0.1399], ["Ge", 0.375, 0.875, 0.1399], ["Ge", 0.625, 0.125, 0.1399], ["Ge", 0.875, 0.375, 0.1399], ["Ge", 0.625, 0.625, 0.1399], ["Ge", 0.875, 0.875, 0.1399], ["Ge", 0.0019, 0.0034, 0.0934], ["Ge", 0.2436, 0.2515, 0.0913], ["Ge", 0.0073, 0.4961, 0.0935], ["Ge", 0.2523, 0.7472, 0.0926], ["Ge", 0.5038, 0.9984, 0.0925], ["Ge", 0.7561, 0.2426, 0.0915], ["Ge", 0.5098, 0.4969, 0.0924], ["Ge", 0.7435, 0.752, 0.0948], ["Ge", 0.1316, 0.3841, 0.0388], ["Ge", 0.3763, 0.1274, 0.0485], ["Ge", 0.1288, 0.8769, 0.0466], ["Ge", 0.3867, 0.6266, 0.047], ["Ge", 0.6364, 0.3739, 0.0431], ["Ge", 0.9093, 0.1479, 0.044], ["Ge", 0.6332, 0.8789, 0.0428], ["Ge", 0.8729, 0.623, 0.0551], ["Ge", 0.0207, 0.3266, 0.971], ["Ge", 0.2778, 0.9833, 0.0009], ["Ge", 0.9837, 0.7536, 0.0098], ["Ge", 0.2981, 0.4856, 0.9967], ["Ge", 0.4876, 0.2609, 0.0016], ["Ge", 0.7976, 0.9897, 0.0064], ["Ge", 0.487, 0.7679, 0.9977], ["Ge", 0.7782, 0.4986, 0.0004], ["O", 0.6698, 0.8451, 0.8014], ["Tm", 0.4851, 0.5179, 0.5463], ["O", 0.6545, 0.4714, 0.5697], ["Tm", 0.4805, 0.4627, 0.8024], ["O", 0.7438, 0.6754, 0.877], ["O", 0.9817, 0.5236, 0.5217], ["O", 0.0409, 0.3117, 0.7094], ["Tm", 0.6711, 0.6494, 0.6006], ["Tm", 0.8529, 0.8922, 0.5658], ["Tm", 0.4143, 0.6243, 0.895], ["O", 0.7492, 0.2533, 0.5819], ["Tm", 0.7736, 0.4973, 0.8986], ["O", 0.245, 0.9958, 0.6754], ["Tm", 0.0183, 0.1135, 0.818], ["O", 0.2815, 0.2606, 0.7432], ["Tm", 0.7087, 0.4583, 0.7075], ["Tm", 0.5659, 0.189, 0.7381], ["Tm", 0.1166, 0.6029, 0.9198], ["Tm", 0.2067, 0.8846, 0.8926], ["O", 0.5968, 0.6009, 0.4847], ["O", 0.8564, 0.3429, 0.8734], ["Tm", 0.1639, 0.1662, 0.6979], ["O", 0.1572, 0.0621, 0.768], ["O", 0.991, 0.3, 0.5972], ["Tm", 0.1151, 0.1451, 0.5665], ["Tm", 0.3191, 0.1697, 0.8026], ["Tm", 0.8634, 0.1519, 0.6273], ["O", 0.9856, 0.0305, 0.5936], ["O", 0.4157, 0.4557, 0.8691], ["O", 0.1119, 0.385, 0.9274], ["Tm", 0.9761, 0.6424, 0.7507], ["O", 0.4212, 0.4284, 0.6039], ["O", 0.9975, 0.0741, 0.6873], ["O", 0.2153, 0.2066, 0.6265], ["Tm", 0.7215, 0.0077, 0.8478], ["O", 0.3638, 0.1776, 0.8815], ["O", 0.3639, 0.9317, 0.864], ["O", 0.2521, 0.4322, 0.6686], ["O", 0.8368, 0.8775, 0.8809], ["O", 0.4841, 0.6765, 0.8313], ["O", 0.1208, 0.5315, 0.607], ["Tm", 0.5047, 0.6954, 0.7213], ["Tm", 0.3894, 0.9509, 0.7181], ["Tm", 0.0142, 0.4013, 0.8385], ["O", 0.0526, 0.6421, 0.9808], ["O", 0.6908, 0.0975, 0.785], ["Tm", 0.8765, 0.2055, 0.7281], ["Tm", 0.0811, 0.6576, 0.5591], ["O", 0.9831, 0.7855, 0.5958], ["Tm", 0.2015, 0.6474, 0.6574], ["O", 0.2467, 0.6914, 0.8704], ["O", 0.2911, 0.5724, 0.9488], ["O", 0.8738, 0.3919, 0.9686], ["O", 0.6466, 0.1786, 0.8736], ["O", 0.8806, 0.8077, 0.7238], ["Tm", 0.6285, 0.1172, 0.5503], ["O", 0.7731, 0.0396, 0.9517], ["O", 0.1443, 0.2564, 0.8404], ["O", 0.6558, 0.4568, 0.8389], ["O", 0.2248, 0.2864, 0.5326], ["O", 0.4985, 0.6887, 0.5701], ["Tm", 0.2453, 0.671, 0.7981], ["Tm", 0.6285, 0.958, 0.6496], ["Tm", 0.6791, 0.6486, 0.8124], ["O", 0.7484, 0.8049, 0.6295], ["Tm", 0.1879, 0.4254, 0.7378], ["O", 0.4692, 0.9271, 0.6149], ["O", 0.6026, 0.5717, 0.6619], ["O", 0.6647, 0.1819, 0.4885], ["O", 0.2435, 0.0035, 0.5778], ["O", 0.3948, 0.8897, 0.9767], ["O", 0.4854, 0.0839, 0.6835], ["O", 0.9691, 0.5594, 0.8804], ["O", 0.5544, 0.3393, 0.6871], ["O", 0.0789, 0.7743, 0.7902], ["Tm", 0.1836, 0.199, 0.9048], ["O", 0.7437, 0.0756, 0.6911], ["O", 0.9268, 0.2711, 0.7945], ["Tm", 0.4289, 0.4755, 0.673], ["O", 0.5069, 0.1944, 0.5927], ["O", 0.5097, 0.9828, 0.5252], ["O", 0.8198, 0.3202, 0.6682], ["O", 0.5191, 0.1756, 0.9549], ["O", 0.8603, 0.5574, 0.6105], ["Tm", 0.7369, 0.2818, 0.8191], ["O", 0.5766, 0.8653, 0.7104], ["Tm", 0.9491, 0.9848, 0.9178], ["O", 0.9105, 0.0157, 0.7723], ["Tm", 0.708, 0.7934, 0.9262], ["O", 0.6603, 0.37, 0.9309], ["O", 0.0483, 0.7957, 0.907], ["O", 0.4875, 0.2776, 0.7977], ["Tm", 0.3725, 0.0885, 0.6234], ["O", 0.8626, 0.5631, 0.6994], ["O", 0.7499, 0.7467, 0.5317], ["Tm", 0.9763, 0.4371, 0.6591], ["O", 0.7197, 0.3103, 0.7505], ["O", 0.8507, 0.3635, 0.4878], ["O", 0.926, 0.9453, 0.5048], ["O", 0.0865, 0.5585, 0.7022], ["O", 0.8836, 0.8599, 0.9799], ["O", 0.8588, 0.6174, 0.8017], ["Tm", 0.6063, 0.3333, 0.6175], ["O", 0.3762, 0.6596, 0.6764], ["Tm", 0.4542, 0.0279, 0.9151], ["Tm", 0.8977, 0.7217, 0.6581], ["Tm", 0.0439, 0.9241, 0.7349], ["O", 0.0003, 0.1852, 0.9455], ["O", 0.3715, 0.7945, 0.7627], ["O", 0.5924, 0.9196, 0.8892], ["Tm", 0.7855, 0.2241, 0.9224], ["O", 0.7516, 0.6054, 0.9602], ["O", 0.0827, 0.7931, 0.6795], ["O", 0.1041, 0.0331, 0.8763], ["O", 0.3886, 0.3657, 0.9755], ["O", 0.3426, 0.5333, 0.7595], ["Tm", 0.7492, 0.9376, 0.7451], ["O", 0.4214, 0.4332, 0.4891], ["O", 0.362, 0.8533, 0.4872], ["Tm", 0.5117, 0.3064, 0.8944], ["O", 0.4369, 0.0373, 0.7763], ["O", 0.107, 0.5233, 0.7933], ["O", 0.2225, 0.7611, 0.5987], ["Tm", 0.4806, 0.8702, 0.8162], ["O", 0.5289, 0.7174, 0.945], ["O", 0.6007, 0.5606, 0.7552], ["O", 0.2463, 0.0289, 0.9456], ["O", 0.1034, 0.1242, 0.4918], ["O", 0.7387, 0.0226, 0.5944], ["Tm", 0.9327, 0.7305, 0.8524], ["Tm", 0.851, 0.4116, 0.5631], ["Tm", 0.2336, 0.3793, 0.601], ["O", 0.2075, 0.6828, 0.5085], ["Tm", 0.1224, 0.9122, 0.6243], ["Tm", 0.379, 0.8372, 0.5651], ["O", 0.8741, 0.1046, 0.8697]]}, "definitions": "The barrier for holes is the channel's valence edge less the insulator's, and that for electrons is the insulator's conduction edge less the channel's. By our own rule, the glass's valence edge passes over one filled level for every 20 anions, which in oxides usually puts it 0.2 to 0.7 eV under the highest, and with nitrogen can put it further. Its conduction edge passes over up to as many empty levels that are spread over fewer than ten atoms.", "run_times": ["r²SCAN and HSE06 on the channel's crystal in our DFT code (8 atoms): 44 s on 16 vCPUs (Intel Xeon).", "melt, quench and vibrations of the glass with PET-MAD, 6 runs (100 atoms): 1,040 to 2,305 s each on 4 vCPUs (AMD EPYC, Intel Xeon).", "r²SCAN relaxation of the glass in our DFT code, 6 runs (100 atoms): 101 to 878 s each on 16 vCPUs (AMD EPYC, Intel Xeon).", "levels of the glass in our DFT code, once with HSE06 and twice with dielectric-dependent PBE0, 6 runs (100 atoms): 205 to 472 s each on 16 vCPUs (AMD EPYC, Intel Xeon).", "melt and quench of the insulator on the channel with PET-MAD, 10 runs (224 atoms): 581 to 1,206 s each on 16 vCPUs (Intel Xeon).", "r²SCAN relaxation of the stack in our DFT code, 10 runs (224 atoms): 306 to 736 s each on 16 vCPUs (AMD EPYC, Intel Xeon)."]}